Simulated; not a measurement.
{"formula": "CdZnTe2", "space_group": "P-4m2", "property": "point defect", "of": {"defect": "Zn vacancy"}, "method": {"name": "r²SCAN+rVV10 supercell at one k-point, searched from several starting structures in PBEsol, corrected for its size, and set against HSE06's band edges", "program": "VASP 6.6.1, with our DFT code for the band edges and the permittivity, and pydefect 0.10.1 for the correction", "known_error": "This sort of defect wasn't checked systematically, but donors' levels deeper than 0.1 eV were 0.4 eV from measured ones on average, and anion vacancies' 0.6 eV, and localised holes were up to 0.8 eV too deep; formation energies were 0.5 eV off for Schottky and Frenkel pairs, nearly all in halides, and a like calculation of neutral oxygen vacancies was 0.8 eV off."}, "notes": ["Charges from +4 to −2 were calculated, in a supercell of 48 atoms whose images lie 11.8 Å apart. There, at one mean-value k-point, away from Γ, VASP relaxed 35 defect structures with PBEsol, and then, with r²SCAN+rVV10, the best at each charge that the defect held. A relaxation stops, often at its first step in the second functional, once it is predicted to gain under 4 meV more in the first or 8 meV in the second, and that gain is counted. One that runs out of steps may have up to 50 meV left. The size correction (after Kumagai and Oba) uses a static permittivity of 10.4 to 10.6 by axis.", "At a charge of 0 or above, the vacancy's holes can bond the anions around it in many ways. So further starting structures brought those anions together, or moved one towards the empty site. The most promising new structures, if any, were also relaxed in r²SCAN+rVV10, and count where it finds them clearly lower. A still lower one isn't ruled out.", "The remaining notes are on the crystal's structure and ground state.", "The gap in r²SCAN+rVV10 is typically 20 to 30% too narrow, by our tests.", "With spin–orbit coupling a gap in r²SCAN+rVV10 is usually too narrow, so it needn't be nearer the real one than the gap without."], "caution": "Some of these results are doubtful; see the notes after them.", "values": {"host_band_gap_eV": 1.82, "stable_charges": [0, -1, -2], "transition_levels": [{"charges": "0/-1", "above_valence_band_eV": null, "below_conduction_band_eV": null}, {"charges": "-1/-2", "above_valence_band_eV": 0.6, "below_conduction_band_eV": 1.22}], "formation_energy_with_fermi_level_at_valence_band_top_eV": {"+2": 1.85, "0": 1.83, "-1": 1.87, "-2": 2.47}, "formation_energy_with_fermi_level_in_mid_gap_eV": 0.65, "growth_for_these_energies": {"favours_the_defect": "most", "chemical_potentials_from_elements_at_0_K_eV": {"Zn": -1.07}, "in_equilibrium_with": ["the phases into which the crystal would decompose, in its place", "elemental Te", "solid ZnTe from the Materials Project"]}, "opposite_growth": {"chemical_potentials_from_elements_at_0_K_eV": {"Zn": -0.04}, "in_equilibrium_with": ["the phases into which the crystal would decompose, in its place", "elemental Cd", "solid CdTe from the Materials Project", "solid ZnTe from the Materials Project"], "adds_to_formation_energy_eV": 1.03}, "unpaired_electrons": {"0": 0, "-1": 1, "-2": 0}}, "structure": {"cell": {"a": 4.436, "c": 6.346}, "sites": [["Cd", "1a", 0, 0, 0], ["Zn", "1c", 0.5, 0.5, 0.5], ["Te", "2g", 0, 0.5, 0.2705]], "relaxed_in": "r²SCAN+rVV10", "starting_structure": "an ordered model of a disordered alloy, made by putting other elements into a structure from the Materials Project or the Crystallography Open Database and relaxing it with the learned potential PET-OMat"}, "ground_state": {"method": "r²SCAN+rVV10", "program": "our DFT code", "energy_above_hull_meV_per_atom": 12, "magnetic_order": "none"}, "notes_on_the_results": {"notes": ["Aligned by the mean electrostatic potential, HSE06's valence-band top lies 0.24 eV below r²SCAN+rVV10's, and its conduction-band bottom 0.21 eV above r²SCAN+rVV10's, whose gap is 1.37 eV with the supercell's settings. These values leave out spin–orbit coupling, which narrows the ground state's gap by 0.27 eV. Unless it is said below, a deep level stays put while those edges move, so its depth changes by that edge's shift.", "The level (0/−1) isn't settled, since if the localised hole comes out too deep, it comes out too near the valence band. The crossing (0/−2) doesn't depend on that, and lies 0.32 eV above the valence-band top. At the level (−1/−2) the hole is localised on a single Te (one with 2 Cd and 1 Zn neighbours), though it is at the point of spreading. Its energy is taken from the orbital that it empties, in the distorted cell with that orbital filled, since r²SCAN would spread it out, and moves with the valence-band top from r²SCAN to HSE06. In our tests holes that spread this far over their neighbours came out 0.2 to 0.3 eV too deep in a cell of the usual size. No positive state was found to be stable in the gap (though the crossing (+2/0) lies only 0.01 eV inside the valence band).", "At a charge of −2, its 4 nearest Te (at first 2.65 Å away) move about 0.15 Å inwards. At a charge of 0, its 4 nearest Te (at first 2.65 Å away) move by 0.1 to 0.6 Å inwards, and two Te have formed a bond of 2.80 Å. At a charge of −1 the defect has the localised hole. 41% of its orbital is on one Te, with 21% in all on three more Te, up to 4.6 Å away. The first Te's bond to Zn, of 2.59 Å, lengthens by 0.07 Å, and its 2 bonds to Cd, of 2.76 Å, lengthen by 0.05 Å. The Te moves 0.27 Å relative to those neighbours.", "At a charge of +2 it or the atoms near it can rearrange, but the best such structure that was found misses being stable by 0.02 eV where it comes nearest: one Te atom nearby moves 3.2 Å, into the empty site, and then has 3 Te at 2.86 to 2.98 Å.", "These energies put the crystal 12 meV per atom above its competing phases of other formulas, which is within the functional's error, so it is taken as level with them, which narrows the chemical potentials' range or fixes them.", "The following capture's numbers are only for information, and aren't settled, since the carrier is loosely trapped, and in GaN such a one's emission came out 0.8 eV too low. At a charge of −1 the defect can capture an electron from the conduction-band bottom, which frees 1.22 eV. The atoms then move, by 4.5 amu^½ Å in mass-weighted distance, and give 0.22 eV to phonons, so the emission peaks at 1.00 eV. Of that relaxation, 0.06 eV is the correction for the cell's size, mostly for the ions' polarisation beyond it. The motion and its forces are only those within the cell. By the forces that set off that motion, the phonons' mean energy is 13 meV, and so the Huang–Rhys factor is 17. That makes the band 0.13 eV wide at half its height in the cold, and 0.26 eV at 300 K. The two states' parabolas cross 1.1 eV up, which is the classical barrier to capture without light. Any error in HSE06's gap passes into these energies.", "These numbers aren't settled, and are only for information. Counted from the valence-band top, the runs put the level (0/−1) at 0.04 eV.", "With the Fermi level less than 0.58 eV below the conduction-band bottom its energy is below zero, so it would form until it had pushed the Fermi level back.", "The charge −1 is stable by only 0.28 eV, which is within this method's error, so it may not be stable at all. Only the nearest neighbours are listed, so longer bonds may be left out.", "The remaining notes are on the crystal's structure and ground state.", "Another structure of this formula, one from the Materials Project in space group I-42d, lies 8 meV per atom below the crystal."]}, "run_times": {"this_property": ["Our DFT code, r²SCAN single point, 2 runs (4 atoms): 5 s (72 k-points) and 7 s (294 k-points) on 4 vCPUs (AMD EPYC).", "Our DFT code, r²SCAN single point with band energies, 3 runs (4 atoms): from 4 s (72 k-points, bands at 13 k-points) to 10 s (72 k-points, bands at 66 k-points) on 4 vCPUs (AMD EPYC), summing to 18 s.", "Our DFT code, HSE06 single point with band energies (4 atoms, 108 k-points, bands at 2 k-points): 22 s on 16 vCPUs (Intel Xeon).", "Our DFT code, r²SCAN DFPT Γ-point phonons, permittivity and Born charges with their ground state (4 atoms, 245 k-points, 700-point k-mesh for the density and further k-points of its own for the field's response): 1.8 min on 4 vCPUs (Intel Xeon Platinum 8375C).", "pydefect, finite-size charge corrections, 44 runs: 1 to 4 s each on 4 vCPUs, summing to 93 s.", "Its runs, timed or not, include those on the perfect crystal, and any on an element, but not those behind its hull of competing phases."]}}